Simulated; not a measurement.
{"formula": "Mg2Ga2Se4S", "space_group": "P-3m1", "property": "lattice thermal conductivity", "of": {"temperature_K": 300}, "method": {"name": "the phonons' Boltzmann equation with three-phonon, four-phonon and isotope scattering, and wave-like tunnelling between branches, on forces from r²SCAN+rVV10", "program": "The DFT code, phono3py 4.13 and FourPhonon 1.3, with our own scripts for the force constants", "known_error": "In our test of r²SCAN+rVV10 near 300 K on 14 crystals of layers or chains, and none of molecules, it was typically a factor of 1.4 from the measured value, and mostly too high."}, "notes": ["The crystal is taken as perfectly ordered, and any mixing of its elements on one kind of site, as in a solid solution, would usually lower the conductivity, and greatly if their masses differ widely.", "The conductivity is a mean over directions, for the perfect lattice as it is at 0 K, whether or not that survives to this temperature.", "The force constants were fitted to the forces in 100 randomly displaced supercells, with Born charges found by perturbation theory with r²SCAN.", "Across weak bonds the value is the least sure: in three layered crystals, other random supercells moved it by 11 to 24%, and the ratio of the best direction to the worst by up to 37%.", "The strongest bonds set the cubic forces' share, which says little of a loosely held atom.", "The carriers' medians are weighted by the heat that each mode carries, and that of the free path needn't be the product of the other two. These medians follow whichever modes still carry the heat, so more scattering can raise them.", "The carriers' speed along a direction is only its part that way, and the figures that name no direction are of the mean.", "Branches are counted from the lowest at each wavevector.", "The phonons' mesh has 867 wavevectors, and a listed mode's share of the heat is that of all its equivalent wavevectors together. The modes nearest Γ also stand for the longer waves that the mesh misses, so their shares, and those of the lowest frequencies, depend on the mesh.", "Tunnelling between branches is in the conductivity, and is left out of the shares of the heat and of the medians.", "An element's sites are numbered in the order in which the structure lists them.", "Wavevectors q are in the reciprocal axes of the conventional cell.", "The remaining notes are on the crystal's structure and ground state.", "The gap in r²SCAN+rVV10 is typically 20 to 30% too narrow, by our tests."], "structure": {"cell": {"a": 3.838, "c": 15.874}, "sites": [["Mg", "2d", "1/3", "2/3", 0.0936], ["Ga", "2d", "1/3", "2/3", 0.6725], ["Se", "2d", "1/3", "2/3", 0.3966], ["Se", "2d", "1/3", "2/3", 0.8175], ["S", "1a", 0, 0, 0]], "relaxed_in": "r²SCAN+rVV10", "starting_structure": "a calculated one, made by putting other elements into a structure from the Materials Project or the Crystallography Open Database and relaxing it with the learned potential PET-OMat"}, "values": {"conductivity_W_per_m_K": 4.6, "conductivity_by_axis_W_per_m_K": {"a": 6.4, "b": 6.4, "c": 1.0}, "isotopically_pure_conductivity_W_per_m_K": 4.7, "conductivity_in_100_nm_grains_W_per_m_K": 3.1, "conductivity_by_axis_within_one_100_nm_grain_W_per_m_K": {"a": 4.4, "b": 4.4, "c": 0.57}, "frequency_below_which_heat_is_carried_in_100_nm_grains_cm-1": {"50%": 68, "90%": 118}, "percent_of_heat_by_the_lowest_three_branches_in_100_nm_grains": 38, "lattice_thermal_diffusivity_mm2_per_s": 2.7, "isochoric_heat_capacity_MJ_per_m3_K": 1.71, "heat_carriers": {"median_free_path_nm": 31, "median_speed_km_per_s": 2.2, "median_lifetime_ps": 14, "percent_of_heat_capacity_that_carries_half_the_heat": 1.7}, "heat_carriers_along_the_best_direction": {"median_speed_km_per_s": 1.9, "median_lifetime_ps": 13, "percent_of_heat_capacity_that_carries_half_the_heat": 1.2}, "heat_carriers_along_the_worst_direction": {"median_speed_km_per_s": 1.3, "median_lifetime_ps": 59, "percent_of_heat_capacity_that_carries_half_the_heat": 0.08}, "frequency_below_which_heat_is_carried_cm-1": {"50%": 54, "90%": 108}, "percent_of_heat_by_frequency_cm-1": {"0 to 20": 9, "20 to 40": 25, "40 to 60": 22, "60 to 80": 16, "80 to 100": 15, "100 to 120": 7, "120 to 140": 1, "140 to 160": 0, "160 to 180": 1, "over 180": 4}, "percent_of_heat_by_branch": {"1": 14, "2": 16, "3": 18, "4": 13, "5": 6, "6": 7, "7 to 27": 25}, "modes_that_carry_the_most_heat": [{"branch": 3, "at": "q = (1/17, 0, 0)", "equivalent_wavevectors": 6, "frequency_cm-1": 29, "speed_km_per_s": 4.7, "lifetime_ps": 51, "percent_of_heat": 5.8}, {"branch": 1, "at": "q = (1/17, 0, 0)", "equivalent_wavevectors": 6, "frequency_cm-1": 12, "speed_km_per_s": 2.2, "lifetime_ps": 140, "percent_of_heat": 3.9}, {"branch": 2, "at": "q = (1/17, 0, 0)", "equivalent_wavevectors": 6, "frequency_cm-1": 16, "speed_km_per_s": 2.6, "lifetime_ps": 84, "percent_of_heat": 3.0}, {"branch": 3, "at": "q = (0, 1/17, 1/3)", "equivalent_wavevectors": 6, "frequency_cm-1": 31, "speed_km_per_s": 3.7, "lifetime_ps": 34, "percent_of_heat": 2.7}, {"branch": 4, "at": "q = (1/17, 1/17, 1/3)", "equivalent_wavevectors": 12, "frequency_cm-1": 47, "speed_km_per_s": 2.8, "lifetime_ps": 40, "percent_of_heat": 2.4}, {"branch": 4, "at": "q = (1/17, 1/17, 0)", "equivalent_wavevectors": 6, "frequency_cm-1": 48, "speed_km_per_s": 3.8, "lifetime_ps": 28, "percent_of_heat": 1.8}, {"branch": 3, "at": "q = (1/17, 0, 1/3)", "equivalent_wavevectors": 6, "frequency_cm-1": 31, "speed_km_per_s": 3.7, "lifetime_ps": 34, "percent_of_heat": 1.7}, {"branch": 2, "at": "q = (0, 1/17, 1/3)", "equivalent_wavevectors": 6, "frequency_cm-1": 22, "speed_km_per_s": 1.9, "lifetime_ps": 73, "percent_of_heat": 1.6}], "heat_capacity_weighted_anharmonic_linewidth_percent_of_frequency": 2.6, "cubic_forces_at_classical_thermal_displacements_percent_of_harmonic": 19, "four_phonon_percent_of_heat_carrying_phonons_scattering": 9, "tunnelling_percent_of_conductivity": 3}, "ground_state": {"method": "r²SCAN+rVV10", "program": "dft", "energy_above_hull_meV_per_atom": 21, "magnetic_order": "none"}, "notes_on_the_results": {"notes": ["The conductivity would be 10% higher without four-phonon scattering, and 4% lower in the relaxation-time approximation.", "Our own correction for the longest sound waves, which phono3py's mesh samples poorly, gives 9% of the conductivity.", "The grains' walls are taken to scatter every phonon. The conductivity in grains includes 0.15 W/(m K) of tunnelling, which was calculated again with the walls' scattering added to the modes' widths. The values by axis within one grain include tunnelling.", "Tunnelling isn't calculated again for the mean values without four-phonon scattering and with one isotope of each element, but is held at 0.15 W/(m K).", "By the fitted force constants, the lowest optical mode at Γ is 33 cm⁻¹, moving the atoms mostly perpendicular to c, with 54% of its kinetic energy on Se (48% on Se1) and 45% on Ga; and the lowest mode of the waves that double the cell, at A, is 14 cm⁻¹, moving the atoms mostly perpendicular to c, with 60% of its kinetic energy on Se (36% on Se2 and 24% on Se1), 22% on Ga and 11% on Mg. Under 40 cm⁻¹ the fit can be off by tens of cm⁻¹, and can hide a weak instability. A mode can be low because its atoms are heavy, so these shares needn't show which atom is held most loosely.", "A separate calculation of its harmonic spectrum, by frozen waves, found no imaginary mode at its own wavevectors."]}, "run_times": {"this_property": ["Drawing of randomly displaced supercells: 1 s on 4 vCPUs (AMD EPYC).", "r²SCAN+rVV10 single point, 86 runs: from 7 s (45 atoms, 5 k-points) to 31 s (45 atoms, 24 k-points) on 16 vCPUs (AMD EPYC), summing to 16 min.", "r²SCAN+rVV10 single point, 18 runs (27 atoms): from 14 s (9 k-points) to 22 s (10 k-points) on 4 vCPUs (AMD EPYC), summing to 5.2 min.", "r²SCAN DFPT permittivity and Born charges with their ground state (9 atoms, 144 k-points, 432-point k-mesh for the density and further k-points of its own for the field's response): 52 s on 16 vCPUs (AMD EPYC).", "phono3py and FourPhonon, phonon Boltzmann transport with three-phonon scattering and randomly sampled four-phonon processes, after a fit of force constants to given forces (9 atoms, 867 three-phonon q-points): 3.5 min on 16 vCPUs (AMD EPYC).", "Together these used 5.8 vCPU-hours."]}}